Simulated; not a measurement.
{"formula": "Y3Ni2Ge3", "space_group": "Cmcm", "property": "electron–phonon coupling and superconductivity", "method": {"name": "Harmonic phonons and their coupling to the electrons by linear response in r²SCAN, without spin–orbit coupling, and then the isotropic Eliashberg equations, with an assumed μ* of 0.13, the conventional value (arXiv:cond-mat/9604124), which we take at the phonons' root mean square energy", "program": "dft", "known_error": "In our tests on 39 superconductors it gave 0.3 to 5.5 times the measured transition temperature, and typically 1.3 times, on 20 its λ was typically 1.5 times the value inferred from experiment, and a few metals that hardly superconduct, or don't, got transitions of up to 12 K."}, "notes": ["The mesh of phonons stands for a supercell 13 Å wide. The electrons' smearing of 0.4 eV, with which the phonons were calculated, can hide a weak charge-density wave. For the sums over the Fermi surface, the phonons and their coupling were interpolated onto a much denser mesh.", "A transition temperature of zero means that none was found down to 0.1 K."], "caution": "Some of these results are doubtful; see the notes after them.", "values": {"electron_phonon_coupling_lambda": 0.28, "lambda_by_the_element_that_moves": {"Y": 0.11, "Ni": 0.07, "Ge": 0.1}, "three_lowest_branches_share_of_lambda_percent": 10, "most_strongly_coupled_share_of_the_zone_that_gives_half_of_lambda_percent": 36, "superconducting_temperature_K": 0.0, "superconducting_temperature_at_other_mu_star_K": {"0.10": 0, "0.16": 0}, "superconducting_temperature_anisotropic_K": 0.0, "sommerfeld_coefficient_with_phonon_enhancement_mJ_per_K2_per_mol_of_formula_units": 7.2, "states_of_both_spins_at_fermi_level_per_eV_per_atom": 0.3, "plasma_energy_eV": 2.7, "root_mean_square_fermi_speed_1e6_m_per_s": 0.42, "coupling_weighted_logarithmic_mean_phonon_energy_meV": 16, "coupling_weighted_root_mean_square_phonon_energy_meV": 17, "lambda_times_mean_square_phonon_energy_meV2": 84, "phonon_energy_below_which_half_of_lambda_lies_meV": 15, "highest_phonon_energy_meV": 31}, "structure": {"cell": {"a": 4.186, "b": 10.305, "c": 14.079}, "sites": [["Y", "4c", 0, 0.132, 0.25], ["Y", "8f", 0, 0.4101, 0.1082], ["Ni", "8f", 0, 0.2997, 0.5995], ["Ge", "4c", 0, 0.8328, 0.25], ["Ge", "8f", 0, 0.1238, 0.0385]], "relaxed_in": "r²SCAN", "starting_structure": "a calculated one from the Materials Cloud three-dimensional crystals database, as copied in the data set Massive Atomic Diversity"}, "ground_state": {"method": "r²SCAN", "program": "dft", "energy_above_hull_meV_per_atom": 0, "magnetic_order": "none"}, "notes_on_the_results": {"notes": ["With an eighth of the points on the mesh for the Fermi surface, λ comes out 1% lower. The full mesh's density of states is within 3% of the converged one. The phonons' own mesh wasn't refined. The phonons were calculated directly at none of the wavevectors that would double the primitive cell, so an instability there could be missed."]}, "run_times": {"this_property": ["r²SCAN single point (16 atoms, 40 k-points): 13 s on 4 vCPUs (Intel Xeon).", "r²SCAN single point (16 atoms, 288 k-points): 9 s on 16 vCPUs (AMD EPYC).", "r²SCAN relaxation (16 atoms, 180 k-points, 2 steps): 8 s on 16 vCPUs (AMD EPYC).", "r²SCAN DFPT electron–phonon coupling with its ground state, Boltzmann resistivity and Eliashberg equations (16 atoms, 243 k-points, 9-point q-mesh, 4,608-point fine k- and q-mesh): 3.3 h on 60 vCPUs (Intel Xeon).", "Together these used 197 vCPU-hours."]}}